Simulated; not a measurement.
{"material": "amorphous ZrO₂ on 4H-SiC", "family": "amorphous insulators on GaN and silicon carbide", "design": {"channel": "4H-SiC", "host": "Zr", "guest": null, "share": 0.1, "nitrogen": 0}, "what": "one cell of amorphous ZrO₂", "formula": "Zr33O66", "method": "Quenched from the melt with the learned potential PET-MAD, which also gave the vibrations, and relaxed with its cell in r²SCAN (our DFT code). The gap with vibrations is from one snapshot, so its difference from the gap at rest is noisy. A gap is at Γ. It passes over one filled level for every 20 anions, and up to as many empty ones that are spread over fewer than ten atoms. The optical permittivity is from r²SCAN in VASP.", "check_against_measurements": {"summary": "Barriers for holes were compared with 18 photoemission values from three groups, mostly of simple oxides on GaN. A change of insulator within one group's values was 0.63 eV off, against 1.03 eV for predicting no change, but among the metal oxides alone it was hardly better than predicting no change. Barriers for electrons failed the same check (1.6 eV off, no better than no change), and oxynitrides, the interface's own dipole and the other properties are unchecked.", "properties": {"barrier for holes": {"bar": "missed, with an error in a change of 0.63 eV, where 0.5 was allowed and predicting no change gives 1.03", "least_change_taken_as_resolved": "0.65 eV"}}, "failed": {"barrier for electrons": "an error in a change of 1.63 eV, against a bar of 0.50 and 1.60 for predicting no change"}}, "known_limit": "Against 12 measured cases on GaN and SiC, ten of this method's conduction edges were within about 0.8 eV, as often high as low. MgO's was about 3 eV too low, and that of an oxide of Al and Ti 1.5 eV too high. So a change in the barrier for electrons between insulators was no better than predicting none.", "caveats": ["By our own rule, a cell is partly crystallised if its cations' strongest Bragg peak is over half a perfect crystal's. Glassy ones have 0.15 to 0.4 of it, and some lie between.", "The hybrid's gaps of these glasses can miss those of real films by about 2 eV either way. Silica's is 9.9 eV against a measured 8.9 (Afanas'ev and Stesmans, 2000), and MgO's barriers on GaN are 2.3 eV for holes and 0.1 for electrons, against a measured 1.2 and 2.8 (Supardan and colleagues, 2019)."], "quench_ps": 13.8, "partly_crystallised": false, "density_g_cm3": 5.24, "optical_permittivity_zz": 4.516, "gap_ev": {"r2scan": 4.245, "hse06": 5.317, "dielectric_dependent_pbe0": 5.815, "dielectric_dependent_pbe0_with_vibrations": 5.437}, "cations": {"Zr": {"anions_around": 6.515, "median_bond_angstrom": 2.126}}, "largest_force_left_ev_angstrom": 0.037, "structure_from_learned_potential": {"lattice_angstrom": [[10.925, 0.0, 0.0], [0.0, 10.925, 0.0], [0.0, 0.0, 10.925]], "sites_fractional": [["O", 0.2927, 0.3724, 0.6931], ["Zr", 0.9583, 0.9628, 0.8764], ["Zr", 0.3725, 0.5263, 0.6101], ["O", 0.7311, 0.3441, 0.5287], ["O", 0.917, 0.1636, 0.5351], ["O", 0.7998, 0.9108, 0.768], ["O", 0.6811, 0.7618, 0.309], ["Zr", 0.193, 0.1312, 0.9855], ["O", 0.9398, 0.9177, 0.5122], ["O", 0.6164, 0.7046, 0.8413], ["Zr", 0.65, 0.5885, 0.6999], ["O", 0.5225, 0.9967, 0.2311], ["O", 0.4861, 0.8994, 0.4965], ["O", 0.8037, 0.6587, 0.1147], ["O", 0.1153, 0.922, 0.993], ["Zr", 0.0339, 0.395, 0.3769], ["O", 0.1821, 0.7773, 0.3179], ["O", 0.1567, 0.2045, 0.8147], ["Zr", 0.8923, 0.0645, 0.3753], ["O", 0.4724, 0.533, 0.7698], ["O", 0.938, 0.888, 0.2646], ["Zr", 0.5832, 0.3704, 0.4285], ["O", 0.5375, 0.5236, 0.0471], ["O", 0.1346, 0.3158, 0.0277], ["Zr", 0.6276, 0.6137, 0.1827], ["O", 0.2245, 0.8621, 0.5828], ["O", 0.0719, 0.7134, 0.0988], ["O", 0.324, 0.7342, 0.0738], ["Zr", 0.9632, 0.2577, 0.1039], ["O", 0.0304, 0.3941, 0.7833], ["Zr", 0.8553, 0.798, 0.6261], ["Zr", 0.7301, 0.1859, 0.6124], ["O", 0.2819, 0.9615, 0.2041], ["O", 0.7875, 0.2024, 0.0618], ["O", 0.5327, 0.9404, 0.7858], ["O", 0.9902, 0.1241, 0.9594], ["O", 0.5803, 0.2249, 0.2991], ["Zr", 0.5376, 0.7253, 0.4506], ["O", 0.5696, 0.7837, 0.0513], ["O", 0.0769, 0.5757, 0.9008], ["O", 0.7583, 0.0312, 0.238], ["Zr", 0.451, 0.6401, 0.9258], ["Zr", 0.0093, 0.5556, 0.6973], ["O", 0.568, 0.2688, 0.0097], ["O", 0.5424, 0.1975, 0.5431], ["Zr", 0.5407, 0.0577, 0.4096], ["Zr", 0.1981, 0.386, 0.8634], ["O", 0.3448, 0.4612, 0.2091], ["Zr", 0.2402, 0.1438, 0.2839], ["Zr", 0.395, 0.8748, 0.6799], ["O", 0.0997, 0.1085, 0.154], ["Zr", 0.4086, 0.3675, 0.0641], ["O", 0.0032, 0.4142, 0.5603], ["O", 0.0937, 0.031, 0.3707], ["Zr", 0.1593, 0.698, 0.4855], ["O", 0.3198, 0.5006, 0.955], ["O", 0.327, 0.768, 0.8328], ["O", 0.1744, 0.2973, 0.3519], ["O", 0.0228, 0.0379, 0.7195], ["O", 0.1642, 0.1744, 0.57], ["Zr", 0.6635, 0.8734, 0.8975], ["Zr", 0.1097, 0.8915, 0.1917], ["O", 0.9871, 0.4468, 0.1956], ["Zr", 0.4236, 0.9089, 0.0979], ["O", 0.719, 0.0504, 0.4776], ["Zr", 0.4745, 0.1208, 0.8627], ["O", 0.9882, 0.6801, 0.5497], ["Zr", 0.9541, 0.5605, 0.0605], ["Zr", 0.1599, 0.7452, 0.9255], ["O", 0.3737, 0.0827, 0.7027], ["Zr", 0.2962, 0.6248, 0.2527], ["Zr", 0.0195, 0.2378, 0.6847], ["Zr", 0.1035, 0.9988, 0.5565], ["O", 0.3448, 0.0116, 0.962], ["O", 0.697, 0.7408, 0.5668], ["O", 0.8465, 0.2264, 0.7611], ["O", 0.9272, 0.2327, 0.2911], ["Zr", 0.3433, 0.224, 0.5832], ["O", 0.3449, 0.642, 0.4489], ["O", 0.3487, 0.2583, 0.9145], ["Zr", 0.7385, 0.3045, 0.8957], ["O", 0.5782, 0.0202, 0.0008], ["O", 0.842, 0.6307, 0.7277], ["O", 0.6471, 0.4771, 0.2915], ["O", 0.4032, 0.3817, 0.4886], ["Zr", 0.7842, 0.8523, 0.1855], ["O", 0.4625, 0.7152, 0.6329], ["O", 0.8194, 0.9013, 0.006], ["O", 0.4721, 0.6866, 0.2699], ["O", 0.0313, 0.7982, 0.8019], ["O", 0.1945, 0.5966, 0.6485], ["O", 0.5657, 0.5417, 0.5305], ["O", 0.3571, 0.1102, 0.4261], ["Zr", 0.6336, 0.1414, 0.1423], ["O", 0.3384, 0.2056, 0.1413], ["O", 0.1396, 0.5503, 0.3679], ["O", 0.6245, 0.1881, 0.78], ["O", 0.6978, 0.4439, 0.7964], ["O", 0.8781, 0.4051, 0.9874]]}, "structure_after_r2scan": {"lattice_angstrom": [[11.045, -0.127, 0.355], [-0.127, 10.711, -0.148], [0.355, -0.148, 10.907]], "sites_fractional": [["O", 0.2984, 0.376, 0.6987], ["Zr", 0.9596, 0.941, 0.8867], ["Zr", 0.3714, 0.5276, 0.5966], ["O", 0.7205, 0.3997, 0.5155], ["O", 0.9241, 0.2439, 0.5404], ["O", 0.8046, 0.897, 0.7781], ["O", 0.6772, 0.7459, 0.2867], ["Zr", 0.1926, 0.1205, 0.9871], ["O", 0.9115, 0.9601, 0.5285], ["O", 0.6357, 0.6865, 0.8048], ["Zr", 0.6738, 0.5573, 0.6491], ["O", 0.5232, 0.9933, 0.2476], ["O", 0.5065, 0.9103, 0.5114], ["O", 0.777, 0.6405, 0.0912], ["O", 0.1203, 0.9196, 0.9912], ["Zr", 0.0045, 0.3892, 0.3863], ["O", 0.1651, 0.7854, 0.3481], ["O", 0.1594, 0.2013, 0.8185], ["Zr", 0.8863, 0.0655, 0.3785], ["O", 0.5004, 0.5059, 0.7278], ["O", 0.9399, 0.892, 0.2901], ["Zr", 0.572, 0.3773, 0.411], ["O", 0.5705, 0.4941, 0.9927], ["O", 0.1278, 0.3143, 0.0309], ["Zr", 0.5926, 0.6096, 0.1595], ["O", 0.2452, 0.8686, 0.5966], ["O", 0.0039, 0.7359, 0.1172], ["O", 0.26, 0.756, 0.1105], ["Zr", 0.9602, 0.2506, 0.1039], ["O", 0.0445, 0.3985, 0.7535], ["Zr", 0.8419, 0.8099, 0.6163], ["Zr", 0.7335, 0.2428, 0.6216], ["O", 0.2844, 0.9742, 0.2253], ["O", 0.7891, 0.1992, 0.0537], ["O", 0.5395, 0.9299, 0.7949], ["O", 0.9934, 0.1097, 0.966], ["O", 0.5998, 0.219, 0.2989], ["Zr", 0.5371, 0.7367, 0.4392], ["O", 0.5297, 0.7495, 0.0212], ["O", 0.0889, 0.5612, 0.9276], ["O", 0.7646, 0.0124, 0.2416], ["Zr", 0.4745, 0.6109, 0.8842], ["Zr", 0.0165, 0.5836, 0.725], ["O", 0.5671, 0.2427, 0.016], ["O", 0.5451, 0.2246, 0.5512], ["Zr", 0.5502, 0.0725, 0.4233], ["Zr", 0.1943, 0.386, 0.8666], ["O", 0.4059, 0.5134, 0.1776], ["Zr", 0.2407, 0.1555, 0.3043], ["Zr", 0.3955, 0.8739, 0.6862], ["O", 0.1085, 0.1115, 0.1608], ["Zr", 0.4221, 0.3616, 0.0556], ["O", 0.0095, 0.5178, 0.5314], ["O", 0.0935, 0.0324, 0.3778], ["Zr", 0.1415, 0.655, 0.4829], ["O", 0.3315, 0.4945, 0.945], ["O", 0.3332, 0.7494, 0.8447], ["O", 0.1495, 0.3, 0.3778], ["O", 0.0256, 0.0117, 0.7256], ["O", 0.1671, 0.1468, 0.5806], ["Zr", 0.6595, 0.8511, 0.897], ["Zr", 0.1151, 0.8925, 0.2126], ["O", 0.9596, 0.4407, 0.2046], ["Zr", 0.4243, 0.9004, 0.1241], ["O", 0.7264, 0.0957, 0.4859], ["Zr", 0.4836, 0.1065, 0.8759], ["O", 0.0212, 0.7653, 0.5811], ["Zr", 0.9391, 0.554, 0.0698], ["Zr", 0.1726, 0.74, 0.9436], ["O", 0.386, 0.079, 0.7153], ["Zr", 0.291, 0.6345, 0.2531], ["Zr", 0.0171, 0.2115, 0.7028], ["Zr", 0.1032, 0.9618, 0.551], ["O", 0.3479, 0.0069, 0.9855], ["O", 0.7014, 0.7326, 0.5385], ["O", 0.8445, 0.2077, 0.776], ["O", 0.9192, 0.229, 0.29], ["Zr", 0.3397, 0.2165, 0.6015], ["O", 0.3318, 0.6339, 0.439], ["O", 0.3489, 0.247, 0.9223], ["Zr", 0.7297, 0.3096, 0.9042], ["O", 0.5778, 0.9962, 0.014], ["O", 0.8464, 0.6305, 0.694], ["O", 0.6257, 0.4706, 0.2587], ["O", 0.3921, 0.3769, 0.478], ["Zr", 0.8178, 0.8202, 0.1815], ["O", 0.4525, 0.7121, 0.6226], ["O", 0.8085, 0.8902, 0.0107], ["O", 0.4558, 0.7406, 0.2602], ["O", 0.0303, 0.7626, 0.8312], ["O", 0.1967, 0.5982, 0.6545], ["O", 0.5528, 0.5538, 0.4943], ["O", 0.3682, 0.1216, 0.4305], ["Zr", 0.6485, 0.1165, 0.1466], ["O", 0.343, 0.2415, 0.1737], ["O", 0.1399, 0.5427, 0.3245], ["O", 0.6225, 0.1932, 0.7834], ["O", 0.7265, 0.4128, 0.7509], ["O", 0.8781, 0.403, 0.9763]]}, "run_times": ["r²SCAN and HSE06 on the channel's crystal in our DFT code (8 atoms): 8 s on 16 vCPUs (Intel Xeon).", "melt, quench and vibrations of the glass with PET-MAD, 6 runs (99 atoms): 888 to 1,535 s each on 4 vCPUs (AMD EPYC, Intel Xeon).", "r²SCAN relaxation of the glass in our DFT code, 6 runs (99 atoms): 70 to 394 s each on 16 vCPUs (AMD EPYC, Intel Xeon).", "levels of the glass in our DFT code, once with HSE06 and twice with dielectric-dependent PBE0, 6 runs (99 atoms): 195 to 486 s each on 16 vCPUs (AMD EPYC, Intel Xeon).", "melt and quench of the insulator on the channel with PET-MAD, 10 runs (273 atoms): 609 to 1,631 s each on 16 vCPUs (AMD EPYC, Intel Xeon).", "r²SCAN relaxation of the stack in our DFT code, 10 runs (369 atoms): 152 to 483 s each on 16 vCPUs (AMD EPYC, Intel Xeon)."]}